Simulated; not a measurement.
{"material": "amorphous Hf₆₉Sc₁₆Ti₁₅ oxide", "nominal_atomic_percent": {"Hf": 23.63, "O": 65.75, "Sc": 5.48, "Ti": 5.14}, "how_its_cells_were_made": "The learned potential PET-MAD-S 1.6 cooled 6 melts of about 102 atoms (starting temperature 4100 to 4500 K) at 94 to 300 K/ps, with its pressure corrected to DFT's, to 45% of their starting temperature, and then to 300 K in a few ps. VASP, in r²SCAN+rVV10 without spin, then relaxed each glass's atoms and volume at 0 K. Springs kept the hot anions from pairing. So fast a quench leaves more disorder than a real glass has, and the composition may really crystallise or unmix.", "cell": "Number 6 of 6. One cell's values scatter about the glass's.", "atoms_in_the_cell": {"Hf": 24, "O": 67, "Sc": 6, "Ti": 5}, "structure": {"method": "A learned potential's quench, last relaxed in r²SCAN+rVV10 by our DFT code.", "cubic_cell_side_angstrom": 10.788, "positions_angstrom": {"Hf": [[4.33, 9.03, 9.77], [3.35, 5.91, 1.55], [5.26, 3.4, 6.97], [6.42, 2.28, 4.16], [7.77, 8.3, 10.4], [7.65, 1.94, 9.58], [2.84, 3.6, 4.15], [2.82, 9.05, 1.89], [6.17, 5.6, 3.26], [5.67, 7.77, 6.94], [9.25, 5.25, 10.32], [6.01, 8.66, 3.94], [3.4, 6.8, 4.95], [9.61, 7.38, 7.63], [9.53, 6.58, 3.72], [0.02, 2.34, 0.04], [9.8, 10.61, 8.04], [5.54, 5.45, 9.65], [2.01, 0.94, 7.78], [3.67, 10.72, 4.67], [6.59, 0.12, 7.05], [8.08, 5.07, 6.42], [1.86, 8.56, 7.31], [5.69, 3.06, 1.06]], "O": [[4.6, 9.79, 2.97], [0.92, 2.73, 4.61], [6.96, 9.34, 5.63], [3.67, 7.24, 6.92], [2.56, 10.43, 6.33], [1.51, 1.04, 1.04], [10.4, 6.99, 10.05], [1.42, 6.42, 1.04], [3.25, 5.24, 10.27], [7.48, 6.3, 10.39], [7.01, 3.42, 5.75], [1.51, 4.56, 8.21], [5.43, 0.82, 5.39], [7.21, 10.14, 3.11], [7.71, 0.12, 8.7], [6.75, 3.72, 2.72], [9.21, 5.42, 8.3], [0.19, 5.29, 3.92], [4.42, 8.85, 5.23], [5.27, 5.15, 1.08], [7.88, 5.59, 4.36], [1.91, 10.02, 3.54], [3.08, 7.43, 3.02], [5.35, 9.57, 7.86], [8.94, 8.83, 8.84], [6.56, 7.35, 2.53], [9.57, 5.94, 1.69], [0.38, 4.34, 10.67], [2.66, 8.07, 9.14], [1.16, 9.1, 0.76], [8.91, 3.29, 10.5], [6.43, 3.64, 10.04], [4.16, 5.29, 3.47], [0.15, 1.33, 7.1], [0.83, 6.85, 7.67], [9.2, 8.63, 4.37], [4.65, 3.31, 5.01], [3.39, 0.09, 9.14], [5.59, 6.74, 5.0], [9.06, 8.66, 0.99], [5.35, 1.63, 2.51], [6.26, 1.96, 7.94], [8.26, 1.51, 4.19], [3.9, 7.78, 0.64], [2.95, 1.57, 3.74], [5.5, 7.39, 9.01], [6.48, 4.97, 7.7], [9.81, 6.39, 5.83], [2.38, 4.13, 2.24], [10.56, 9.05, 6.58], [1.68, 7.96, 5.29], [4.28, 4.61, 8.24], [3.96, 2.57, 0.07], [9.69, 3.8, 6.28], [0.24, 7.96, 2.99], [2.43, 5.08, 5.48], [6.79, 1.37, 0.43], [0.96, 10.09, 8.51], [1.7, 2.12, 9.53], [9.71, 1.11, 9.66], [10.4, 0.1, 4.27], [3.35, 2.48, 7.5], [6.2, 9.39, 0.01], [7.64, 7.13, 6.99], [3.91, 10.41, 0.69], [10.6, 2.64, 2.01], [8.61, 0.33, 6.35]], "Sc": [[9.96, 2.04, 5.47], [0.53, 5.06, 6.21], [5.92, 10.69, 1.58], [1.01, 1.26, 3.08], [1.56, 6.32, 9.6], [0.42, 4.63, 2.03]], "Ti": [[2.81, 3.74, 9.0], [10.74, 7.83, 1.04], [2.97, 1.07, 10.72], [8.48, 10.36, 4.51], [0.37, 9.07, 4.49]]}}, "density": {"method": "The volume that VASP's r²SCAN+rVV10 gave after the learned potential's quench.", "known_error": "It was 4% from the measured density (root mean square) in 45 oxide glasses and dense films.", "g_per_cm3": 7.76}, "thermal_conductivity": {"method": "Calculated by the harmonic theory of Allen and Feldman, in r²SCAN+rVV10 without spin, by our plane-wave PAW DFT code. That relaxed the cell's atoms again at its volume, to 0.003 eV/Å, and found its force constants by perturbation theory, at 500 eV and Γ. They were interpolated to 4×4×4 wavevectors, with the long-ranged forces of the Born charges. A mode's diffusivity sums its couplings to the others by the heat flux, and we gave that sum's delta function a Gaussian's standard deviation of 1.1 meV, which is four spacings of the lower half of the modes. The modes have Bose–Einstein statistics, and the structure is frozen at every temperature. Anharmonicity, the long free paths of sound waves, any electrons' heat and a film's interfaces are left out.", "known_error": "It usually reads low, and it failed its check on films. For about 55 bulk oxide glasses at room temperature, it gave a median 0.8 of the measured value, and 0.65 to 1.1 for eight in ten. About a quarter of those were measured as diffusivities, which we multiplied by our own heat capacities. For 19 oxide and nitride films the median was 0.8 too, but that range was 0.5 to 1.6, and it predicted the changes between one laboratory's films no better than assuming none. In–Zn and In–Ga–Zn oxides read 0.45 to 0.75, and no oxide of Hf or Zr could be checked. Other temperatures are nearly unchecked, and the cold values can be much lower still, as Si₃N₄'s was at 100 K.", "at_300_k_w_per_m_k": 0.851, "along_x_y_and_z_at_300_k_w_per_m_k": [0.857, 0.863, 0.833], "by_temperature_w_per_m_k": {"100 K": 0.395, "150 K": 0.56, "200 K": 0.688, "250 K": 0.783, "300 K": 0.851, "400 K": 0.937, "500 K": 0.984, "600 K": 1.01}}, "dielectric_response": {"method": "Perturbation theory in r²SCAN+rVV10 by our DFT code, on a shifted 2×2×2 mesh, with the ions' part from the harmonic modes at Γ. One soft mode can dominate that part in a cell.", "known_error": "These weren't themselves checked against measurements. In 356 oxide cells both constants were a median 2% above those of a method in VASP, whose static constant erred by about 25% against measured oxides. That one was 1.6 to 1.8 times too high for five of nine films with much La or Zr, and only 0.4 to 0.6 of the four highest measured constants, those of Nb₂O₅, SrTa₂O₆, LaLuO₃ and a bismuth borate.", "electronic_dielectric_constant": 4.45, "static_dielectric_constant": 19.3, "mean_born_charges_e": {"Hf": 4.99, "O": -2.49, "Sc": 3.87, "Ti": 4.7}}, "notes_on_the_results": {"remarks": ["2 of the 6 melts showed Bragg peaks at first, and ended amorphous only when cooled again, faster."]}, "run_times": ["r²SCAN+rVV10 relaxation, perturbation theory with a field and Allen–Feldman sums in our DFT code (102 atoms): 758 s on 16 vCPUs (AMD EPYC)."]}